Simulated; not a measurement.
{"formula": "CsGaO2", "space_group": "Cmce", "property": "relaxed structure and formation energy", "method": {"name": "r²SCAN", "program": "dft", "known_error": "On oxides and halides in our tests, it missed measured formation enthalpies by 0.07 eV per atom and volumes by 1% on average. Its competing phases and elements may have used any of our builds. Put on one zero, their energies agreed within 0.13 meV per atom in nine of ten, but about one magnetic run in fifty ended in another state."}, "notes": ["A learned potential took the relaxation's first steps, and DFT finished it. No distortion of lower symmetry was looked for, except any that an order of spins or orbitals brings, so the crystal may be unstable against one.", "The hull is built from a list of measured and predicted phases of these elements, in the same method. Most of those were relaxed by a learned potential and then loosely by DFT, which in a few left the potential's cell as it was.", "A label such as O1 counts that element's sites, in the structure's order.", "The formation energy is relative to bcc Cs, α-Ga and O₂ molecules.", "The gap in r²SCAN is typically 20 to 30% too narrow, by our tests."], "structure": {"cell": {"a": 5.913, "b": 12.77, "c": 8.165}, "sites": [["Cs", "8f", 0, 0.1712, 0.0744], ["Ga", "8f", 0, 0.0483, 0.6434], ["O", "8e", 0.25, 0.4014, 0.25], ["O", "8f", 0, 0.0927, 0.4219]], "relaxed_in": "r²SCAN", "before_relaxation": {"source": "a guess, made by putting other elements into another crystal's structure, and relaxing or resizing it with learned potentials", "space_group": "Cmce", "cell": {"a": 5.886, "b": 12.896, "c": 8.147}, "sites": [["Cs", "8f", 0, 0.1713, 0.0755], ["Ga", "8f", 0, 0.0486, 0.6432], ["O", "8e", 0.25, 0.4003, 0.25], ["O", "8f", 0, 0.0914, 0.4207]]}}, "values": {"formation_energy_eV_per_atom": -1.995, "energy_above_hull_meV_per_atom": 0, "cohesive_energy_eV_per_atom": 4.3, "band_gap_eV": 3.76, "gap_is_direct": false, "least_direct_gap_eV": 3.86, "density_g_per_cm3": 5.06, "volume_Å3_per_atom": 19.27, "magnetic_order": "none", "dimensions_of_bonding": 3, "is_polar": false, "nearest_neighbours_Å": {"Ga–O": 1.83, "Cs–O": 3.01}, "neighbours": {"Cs": "8 O at 3.01 to 3.59 Å [2 more O at 4.01 Å]", "Ga": "4 O (2 at 1.83, 1 at 1.88 and 1 at 1.90 Å) [GaO₄, with angles of 91, 108, 110 and 118°]", "O1": "2 Ga at 1.83 Å (139° apart) and 4 Cs (2 at 3.17 and 2 at 3.59 Å)", "O2": "2 Ga at 1.88 and 1.90 Å (89° apart) and 4 Cs (1 at 3.01, 2 at 3.12 and 1 at 3.26 Å)"}, "shortest_distances_of_other_pairs_Å": {"Ga–Ga": 2.65, "Cs–Ga": 3.63, "Cs–Cs": 3.78}, "lowest_mixture_of_other_formulas": [{"formula": "Cs3GaO3", "space_group": "C2/m", "share_of_atoms": 0.583, "formation_energy_eV_per_atom": -1.701, "structure_is_from": "the Materials Project"}, {"formula": "Ga2O3", "space_group": "C2/m", "share_of_atoms": 0.417, "formation_energy_eV_per_atom": -2.087, "structure_is_from": "the Materials Project"}], "energy_above_that_mixture_meV_per_atom": -134}, "notes_on_the_results": {"notes": ["Through its 4 O, Ga shares an edge with 1 Ga, and corners with 2 Ga (Ga–O–Ga 139°). That count leaves out Cs.", "Another structure of this formula, one from the Materials Project in space group Pbca, lies 12 meV per atom above the crystal.", "The relaxed crystal is itself among the listed phases, one built by analogy with a form of CsCoO₂.", "No moments survive from a start with parallel spins.", "The band gap is indirect, from a point near k = (0.22, 1, 0) to Γ. The least direct gap lies at Γ. Here k is in the reciprocal axes of the conventional cell."]}, "run_times": {"relaxation_and_ground_state": ["The learned potential PET-MAD, first guess at the structure, which DFT may not use (16 atoms): 16 s on 4 vCPUs (AMD EPYC).", "r²SCAN single point, 2 runs (16 atoms): 30 s (45 k-points, spin-polarised) and 30 s (160 k-points) on 4 vCPUs (Intel Xeon).", "r²SCAN relaxation (16 atoms, 45 k-points, 5 steps): 9 s on 16 vCPUs (Intel Xeon).", "r²SCAN single point with band energies (16 atoms, 45 k-points, bands at 46 k-points): 11 s on 16 vCPUs (Intel Xeon).", "r²SCAN single point with band energies (16 atoms, 45 k-points, bands at 11 k-points): 10 s on 4 vCPUs (Intel Xeon).", "Together these used 11 vCPU-minutes."]}}